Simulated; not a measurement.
{"formula": "Cu2ZnTeO6", "space_group": "C2/c", "property": "electric field gradients and quadrupole couplings", "method": {"name": "r²SCAN+U (U = 3 eV on Cu)", "program": "dft", "known_error": "In our tests on 74 crystals, none a known magnet or with a U, 83 quadrupole couplings lay typically 10% from the measured ones, but small ones can be far off, and in four salts with nearly degenerate d orbitals Fe's Mössbauer splittings were mostly 1.6 to 3 times too large."}, "notes": ["The gradients are for atoms at rest. Vzz is the tensor's principal value of largest size. A coupling is the size of eQVzz/h, for the isotope's tabulated quadrupole moment Q (Stone, IAEA, INDC(NDS)-0833, 2021). A site's number counts its element's sites in the structure's order.", "Spin–orbit coupling is left out, which can move the gradients at and beside Te. In our tests it moved some heavy elements' by next to nothing, and Bi's in Bi₂Se₃ by over half.", "The gradients are those of the magnetic state, whose order, uneven filling of the orbitals or slight distortion can give a site a gradient or an asymmetry that the structure's symmetry forbids. Where it makes a site's atoms differ, the largest is given. An NQR line leaves out the hyperfine field of that order, which would split it.", "The remaining notes are on the crystal's structure and ground state.", "In our tests on ten oxides and oxychlorides of divalent Cu, the gap in r²SCAN with a U missed measured ones by 0.4 eV on average, and was from 1.0 too narrow to 0.4 too wide.", "r²SCAN+U can choose the wrong magnetic order, or give one to a crystal that really has none."], "caution": "The crystal's structure or ground state is in some doubt; see the notes after the results.", "structure": {"cell": {"a": 9.777, "b": 7.596, "c": 7.013, "beta": 105.1}, "sites": [["Cu", "8f", 0.1711, -0.008, 0.0693], ["Zn", "4e", 0, 0.347, 0.25], ["Te", "4e", 0, 0.7415, 0.25], ["O", "8f", -0.0207, 0.2058, 0.0156], ["O", "8f", 0.131, 0.449, 0.8188], ["O", "8f", 0.1539, 0.0901, 0.8164]], "relaxed_in": "r²SCAN+U (U = 3 eV on Cu)", "starting_structure": "a calculated one from the Alexandria database"}, "values": {"sites": {"Cu": {"Vzz_1e21_V_per_m2": -12.2, "asymmetry": 0.51, "Vzz_axis": "at 83° to its shortest bond (to O)", "isotope": "63Cu", "quadrupole_coupling_size_MHz": 65.1, "highest_NQR_line_MHz": 33.9}, "Zn": {"Vzz_1e21_V_per_m2": 7.41, "asymmetry": 0.01, "isotope": "67Zn", "quadrupole_coupling_size_MHz": 21.9, "highest_NQR_line_MHz": 6.56}, "Te": {"Vzz_1e21_V_per_m2": 6.48, "asymmetry": 0.22}, "O1": {"Vzz_1e21_V_per_m2": 9.36, "asymmetry": 0.76, "isotope": "17O", "quadrupole_coupling_size_MHz": 5.8, "highest_NQR_line_MHz": 1.59}, "O2": {"Vzz_1e21_V_per_m2": 12.4, "asymmetry": 0.64, "isotope": "17O", "quadrupole_coupling_size_MHz": 7.67, "highest_NQR_line_MHz": 2.15}, "O3": {"Vzz_1e21_V_per_m2": -10.9, "asymmetry": 0.61, "isotope": "17O", "quadrupole_coupling_size_MHz": 6.73, "highest_NQR_line_MHz": 1.9}}}, "ground_state": {"method": "r²SCAN+U", "program": "dft", "energy_above_hull_meV_per_atom": 48, "magnetic_order": "antiferromagnetic"}, "notes_on_the_results": {"notes": ["By Löwdin's projections, Cu's d orbitals hold 9.26 electrons, and dxy + dx²−y² − (dxz + dyz)/2 − dz² is −0.62, with z along the axis of Vzz. These counts move charge from anions to cations, so they compare only between sites with like neighbours, and to about 0.03 electron. A positive imbalance makes Vzz more positive, but uneven p orbitals, which aren't counted, often outweigh it.", "The remaining notes are on the crystal's structure and ground state.", "The crystal's relaxation moved far from the starting structure.", "The electrons with a U may settle in several states, and this is the lowest that a search found in this cell."]}, "run_times": {"this_property": ["r²SCAN+U single point with electric field gradients (20 atoms, 160 k-points, spin-polarised): 67 s on 16 vCPUs (AMD EPYC).", "r²SCAN+U single point (20 atoms, 160 k-points, spin-polarised): 79 s on 16 vCPUs (AMD EPYC).", "Together these used 39 vCPU-minutes."]}}